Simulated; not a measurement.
{"formula": "ErNi2P2", "space_group": "I4/mmm", "property": "plasma frequency and Fermi velocity", "method": {"name": "r²SCAN", "program": "Our DFT code and BoltzTraP2 26.3.1", "known_error": "In our tests on 28 metals, its plasma frequencies missed the measured ones by 13% in the median and were mostly too high, most of all in the magnets Fe and FeSn, at 1.7 and 2.6 times the measured."}, "notes": ["BoltzTraP2 interpolated the bands from 264 irreducible k-points. The sums over the Fermi surface are at 300 K, without spin–orbit coupling. The plasma frequency is Drude's, unscreened. All electrons are taken to have one mean free path λ, which isn't calculated. Correlations that make electrons heavier are left out.", "The remaining notes are on the crystal's structure and ground state.", "Er is calculated as trivalent, with its 4f electrons held in the core, so their moment and levels are left out. Its PAW file is pslibrary's, regenerated with an added f projector that was set by agreement with VASP."], "values": {"plasma_frequency_eV": 4.22, "rms_fermi_velocity_1e5_m_per_s": 5.64, "resistivity_times_mean_free_path_1e-16_ohm_m2": 16.1, "lowest_plasma_frequency_eV": 4.03, "highest_plasma_frequency_eV": 4.57, "resistivity_times_mean_free_path_along_best_axis_1e-16_ohm_m2": 13.5, "resistivity_times_mean_free_path_along_worst_axis_1e-16_ohm_m2": 17.7}, "structure": {"cell": {"a": 3.838, "c": 9.266}, "sites": [["Er", "2a", 0, 0, 0], ["Ni", "4d", 0, 0.5, 0.25], ["P", "4e", 0, 0, 0.3769]], "relaxed_in": "r²SCAN", "starting_structure": "a calculated one from the Materials Project"}, "ground_state": {"method": "r²SCAN", "program": "our DFT code", "energy_above_hull_meV_per_atom": 0, "magnetic_order_without_4f_moments": "none"}, "notes_on_the_results": {"notes": ["The plasma frequency is 4.03 eV in the ab plane and 4.57 along c, with a root mean square of 4.22.", "The resistivity times λ is 17.7 × 10⁻¹⁶ Ω m² in the ab plane and 13.5 along c, with a harmonic mean of 16.1."]}, "run_times": {"this_property": ["Our DFT code, r²SCAN single point with band energies, 3 runs (5 atoms, 600 k-points): from 8 s (bands at 108 k-points) to 10 s (bands at 264 k-points) on 4 vCPUs (AMD EPYC), summing to 27 s.", "BoltzTraP2, band interpolation and Boltzmann transport, 2 runs (5 atoms, 3 bands): 6 s (264 irreducible k-points) and 8 s (108 irreducible k-points) on 4 vCPUs (Intel Xeon).", "Together these used 2.7 vCPU-minutes."]}}